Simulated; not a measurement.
{"formula": "CsNpVBr6", "space_group": "P312", "property": "relaxed structure and formation energy", "method": {"name": "r²SCAN+U+rVV10 (U = 1 eV on V)", "program": "dft", "known_error": "On oxides and halides with a U in our tests, it missed measured formation enthalpies by 0.03 eV per atom and volumes by 2% on average."}, "notes": ["A learned potential took the relaxation's first steps, and DFT finished it. No distortion of lower symmetry was looked for, except any that an order of spins or orbitals brings, so the crystal may be unstable against one.", "The values with spin–orbit coupling rest on a further run, with no atom moved and the spins started along c. All the others leave it out. With Pa to Cm we haven't tested the coupling's effect on the formation energy against measurement, and it can differ much between functionals and between programs.", "The hull is built from a list of measured and predicted phases of these elements, in the same method. Most of those were relaxed by a learned potential and then loosely by DFT, which in a few left the potential's cell as it was.", "The energies of the metals with a U, and of O₂, F₂ and Cl₂, each have a shift that is fitted to measured formation enthalpies.", "Our list of phases has no other structure of this formula, so none was compared.", "A partly filled 5f shell has several states in r²SCAN, and a calculation can end in one that is up to 0.1 eV per atom above the lowest, with another gap and another ranking of the magnetic orders.", "The moments on neptunium are the spins alone, without the orbital moment, which opposes the spin and is usually as large or larger. The real moments on neptunium, and their order, may be quite different, or they may vanish.", "Neptunium has no stable isotope, so this crystal is radioactive.", "Its gap is called direct or indirect in the zone of the magnetic cell, which is twice as large as the crystal's primitive cell and folds its bands. r²SCAN puts the filled 5f levels of neptunium too high and the empty ones too low, so the real gap may be much wider than r²SCAN's, as it was by 1.5 to 2 eV in our tests of three dioxides.", "With spin–orbit coupling a gap in r²SCAN+U+rVV10 is usually too narrow, so it needn't be nearer the real one than the gap without.", "r²SCAN+U+rVV10 can choose the wrong magnetic order, or give one to a crystal that really has none."], "caution": "Some of these results are doubtful; see the notes after them.", "structure": {"cell": {"a": 7.095, "c": 8.128}, "sites": [["Cs", "1a", 0, 0, 0], ["Np", "1d", "1/3", "2/3", 0.5], ["V", "1f", "2/3", "1/3", 0.5], ["Br", "6l", 0.3722, 0.0251, 0.3049]], "relaxed_in": "r²SCAN+U+rVV10 (U = 1 eV on V)", "before_relaxation": {"source": "a calculated one from the Alexandria database", "space_group": "P312", "cell": {"a": 7.093, "c": 8.387}, "sites": [["Cs", "1a", 0, 0, 0], ["Np", "1d", "1/3", "2/3", 0.5], ["V", "1f", "2/3", "1/3", 0.5], ["Br", "6l", 0.3763, 0.0264, 0.3087]]}}, "values": {"formation_energy_eV_per_atom": -1.678, "energy_above_hull_meV_per_atom": 88, "band_gap_eV": 1.91, "gap_is_direct": false, "least_direct_gap_eV": 1.93, "density_g_per_cm3": 4.22, "volume_Å3_per_atom": 39.37, "magnetic_order": "antiferromagnetic", "kind_of_order_is_decided_in_this_method": true, "net_moment_μB_per_formula_unit": 0.0, "formation_energy_with_spin_orbit_eV_per_atom": -1.648, "band_gap_with_spin_orbit_eV": 1.75, "dimensions_of_bonding": 3, "is_polar": false, "nearest_neighbours_Å": {"V–Br": 2.66, "Np–Br": 2.89, "Cs–Br": 3.56}, "neighbours": {"Cs": "6 Br at 3.56 Å [CsBr₆ octahedron, angles 77 to 106°]", "Np": "6 Br at 2.89 Å [NpBr₆ octahedron, angles 81 to 94°]", "V": "6 Br at 2.66 Å [VBr₆ octahedron, angles 88 to 94°]", "Br": "1 V at 2.66 Å, 1 Np at 2.89 Å and 1 Cs at 3.56 Å"}, "lowest_mixture_of_other_formulas": [{"formula": "CsVBr3", "space_group": "P6_3/mmc", "share_of_atoms": 0.556, "formation_energy_eV_per_atom": -1.617, "structure_is_from": "the Materials Project"}, {"formula": "NpBr3", "space_group": "P6_3/m", "share_of_atoms": 0.444, "formation_energy_eV_per_atom": -1.952, "structure_is_from": "the Materials Project"}], "energy_above_that_mixture_meV_per_atom": 88}, "notes_on_the_results": {"notes": ["Through its 6 Br, Np shares edges with 3 V. Through its 6 Br, V shares edges with 3 Np. That count leaves out Cs.", "The formation energy is relative to bcc Cs, α-Np, V's fitted energy and solid Br₂.", "In its magnetic order, a distortion strains the crystal by up to 1.3% and shifts atoms by up to 0.07 Å, which is averaged out in the structure that is given.", "Occupations of the d shells' natural orbitals, out of 1 for each spin, with U = 1 eV on V: V, majority 0.99 × 3, 0.17, 0.16 and minority 0.13 × 2, 0.03 × 3."]}, "run_times": {"relaxation_and_ground_state": ["The learned potential PET-OMat, first guess at the structure, which DFT may not use (9 atoms): 6 s on 4 vCPUs (AMD EPYC).", "r²SCAN+U+rVV10 single point, 4 runs (9 atoms, spin-polarised): from 82 s (48 k-points, light settings) to 1.8 min (48 k-points) on 4 vCPUs (Intel Xeon), summing to 6.2 min.", "r²SCAN+U+rVV10 single point, 9 runs (18 atoms, spin-polarised, light settings): from 16 s to 74 s (both of those: 32 k-points) on 16 vCPUs, summing to 7.3 min.", "r²SCAN+U+rVV10 relaxation, 6 runs (spin-polarised): from 71 s (9 atoms, 150 k-points, 2 steps) to 18 min (18 atoms, 72 k-points, 9 steps) on 16 vCPUs (Intel Xeon), summing to 46 min.", "r²SCAN+U+rVV10 single point with band energies, 3 runs (18 atoms, spin-polarised): from 42 s (12 k-points, bands at 11 k-points) to 5.2 min (72 k-points, bands at 27 k-points) on 16 vCPUs, summing to 7.8 min.", "r²SCAN+U+rVV10+SOC single point with band energies, 2 runs (18 atoms, 12 k-points): 9.1 min (bands at 11 k-points) and 38 min (with a search for the band edges over many further k-points) on 16 vCPUs (Intel Xeon).", "Together these used 29 vCPU-hours."]}}